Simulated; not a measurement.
{"formula": "Ag3Cu2Se4", "space_group": "P-1", "property": "plasma frequency and Fermi velocity", "method": {"name": "r²SCAN", "program": "The DFT code and BoltzTraP2 26.3.1", "known_error": "In our tests on 28 metals, its plasma frequencies missed the measured ones by 13% in the median and were mostly too high, most of all in the magnets Fe and FeSn, at 1.7 and 2.6 times the measured."}, "notes": ["BoltzTraP2 interpolated the bands from 1431 irreducible k-points. The sums over the Fermi surface are at 300 K, without spin–orbit coupling. The plasma frequency is Drude's, unscreened. All electrons are taken to have one mean free path λ, which isn't calculated. Correlations that make electrons heavier are left out."], "caution": "The crystal's structure or ground state is in some doubt; see the notes after the results.", "values": {"plasma_frequency_eV": 2.61, "rms_fermi_velocity_1e5_m_per_s": 3.08, "resistivity_times_mean_free_path_1e-16_ohm_m2": 24.6, "lowest_plasma_frequency_eV": 2.13, "highest_plasma_frequency_eV": 3.0, "resistivity_times_mean_free_path_along_best_axis_1e-16_ohm_m2": 19.5, "resistivity_times_mean_free_path_along_worst_axis_1e-16_ohm_m2": 32.0}, "structure": {"cell": {"a": 4.162, "b": 7.133, "c": 7.335, "alpha": 65.82, "beta": 82.84, "gamma": 84.15}, "sites": [["Ag", "1a", 0, 0, 0], ["Ag", "2i", 0.1035, 0.553, 0.6509], ["Cu", "2i", 0.2334, 0.9702, 0.3751], ["Se", "2i", 0.3469, 0.7053, 0.2459], ["Se", "2i", 0.2746, 0.8413, 0.7416]], "relaxed_in": "r²SCAN", "starting_structure": "a calculated one from the Alexandria database"}, "ground_state": {"method": "r²SCAN", "program": "dft", "energy_above_hull_meV_per_atom": 84, "magnetic_order": "none"}, "notes_on_the_results": {"notes": ["The plasma frequency is 3.00 eV at 19° from c, 2.61 at 10° from [1−10] and 2.13 at 23° from [11−1], with a root mean square of 2.61. On their own k-mesh, these sums have 0.60 states per eV and atom at the Fermi level.", "The resistivity times λ is 19.5 × 10⁻¹⁶ Ω m² at 7° from [101], 25.2 at 20° from [1−10] and 32.0 at 14° from [11−1], with a harmonic mean of 24.6.", "The remaining notes are on the crystal's structure and ground state.", "The crystal's relaxation moved far from the starting structure."]}, "run_times": {"this_property": ["r²SCAN single point with band energies, 6 runs (9 atoms, 250 k-points): from 14 s (bands at 568 k-points) to 39 s (bands at 320 k-points) on 16 vCPUs, summing to 2.4 min.", "BoltzTraP2, band interpolation and Boltzmann transport, 3 runs (9 atoms, 6 bands): from 2 s (200 irreducible k-points) to 8 s (1,431 irreducible k-points) on 4 vCPUs (Intel Xeon), summing to 13 s.", "Together these used 39 vCPU-minutes."]}}